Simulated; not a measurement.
{"material": "amorphous SiO₂/largely crystalline HfO₂ with an oxide layer of 75% Sr and 25% Tc", "family": "dipole layers between amorphous silica and largely crystalline hafnia", "design": {"dopant": "Tc", "codopant": "Sr", "share": 75}, "added_cations_1e14_per_cm2": {"Sr": 5.44, "Tc": 1.81}, "method": "Learned potentials made this structure. NEP89 quenched the two films, and PET-MAD relaxed them, and then, with every mass set to 25 u, melted the middle of the stack at 5000 K, held it at 3200 K for 4.5 ps, cooled it to 1400 K in 9 ps and then to 100 K, and relaxed it. r²SCAN at 500 eV (PAW, Γ point, dipole correction) then relaxed it for up to 12 steps, towards 0.12 eV/Å. Atoms tagged 0 stayed where the potentials put them, and those tagged 2 moved as one body. The undoped stacks' and crystalline oxides' values were calculated beforehand in the DFT code, with the same PAW files. A threshold shift is the vacuum step of a blank, which is the same stack with a layer of HfO₂, less this stack's. In trials with Tc alone, no chain of bonds joined the silica to the hafnia in 8 of 11 cells. The shift of such a cell is that of two separate faces with the oxide between them, and not of a bonded gate stack.", "check_against_measurements": "This method missed its check: for six elements, differences between mean shifts were 0.32 V off, where 0.25 was allowed and predicting no change gives 0.44. That supports a large change's direction, and not its size. The other quantities are unchecked. Measured with Sr alone, in other stacks: the most negative of five caps of unknown dose (Kirsch et al., Applied Physics Letters, 2008), whose shifts were 0.25 to 0.6 V in size (Sivasubramani et al., VLSI Symposium 2007). No measured shift was compared for Tc.", "limits": "There is no silicon channel, gate metal or fixed charge, and the layer was put at the interface by hand. The potentials have no explicit long-range electrostatics. PET-MAD's energies favour large dipoles more than r²SCAN's do, so it probably exaggerates differences between layers. The slab's free faces can set its gap. The melt's height is fixed by an assumed volume for each oxide, which the added thickness mostly repeats.", "note": "This is one small glass. Its step scatters from glass to glass by 0.6 to 1.2 V, depending on the layer, so only the mean of many is a prediction. A state's shares are as the DFT code divides it among the atoms, and another division would give other shares.", "zero_of_the_shifts": "The blank only adds HfO₂ to HfO₂, which should shift nothing, yet its vacuum step lies 0.26 ± 0.05 V from that of the stack with no layer, for an unknown cause. So the zero of these shifts is unsure by about that much, and those from the blank were mostly more negative than the measured ones.", "threshold_shift_of_all_cells_V": {"mean": -0.883, "standard_error": 0.09, "cells": 110, "mean_from_the_stack_with_no_layer": -0.602}, "r2SCAN": {"vacuum_step_hafnia_less_silica_eV": 0.347, "slab_gap_eV": 0.492, "highest_filled_state_shares": {"O": 0.95, "Si": 0.0, "Hf": 0.05, "Sr": 0.0, "Tc": 0.0}, "lowest_empty_state_shares": {"O": 0.49, "Si": 0.01, "Hf": 0.0, "Sr": 0.0, "Tc": 0.49}, "threshold_shift_V": -1.891, "largest_force_left_eV_per_angstrom": 0.098, "dopants": {"Sr": {"effective_coordination_number": 5.27, "oxygen_bond_angstrom": 2.539, "share_of_its_oxygens_on_Si": 0.63, "share_of_its_oxygens_on_Hf": 0.23}, "Tc": {"effective_coordination_number": 3.99, "oxygen_bond_angstrom": 1.734, "share_of_its_oxygens_on_Si": 0.25, "share_of_its_oxygens_on_Hf": 0.12}}, "Si_O_Si_bridges": 41, "oxygens_on_one_Si": 14, "O_O_bonds": 0}, "structure_from_the_learned_potentials": {"cell_angstrom": [10.5, 10.5, 30.0], "elements": "O Si Si Si O O O Si O O O O O O O Si O O Si Si O O Si O O Si O O Si O Si O Si O Si O O O Si O O O O O Si Si O O O Si O O O O Si O O Si O O O O O Si O Si O Si Si Si O O O O O Hf O Hf O O Hf Hf Hf Hf Hf O O O Hf O O O O Hf O Hf O O O O O O O O O O O O O Hf O Hf Hf O Hf Hf O O O O Hf Hf O O O Hf O O Hf O Hf Hf Hf O O O Hf O O O O Hf O O Sr O O Tc O O O O O O O O Sr O O O Sr Tc Sr Sr Sr", "tags": "111010100110101011000100100011101000011111101111011010101000010100111010111121111111212121222221221212221222122122211111211122211122221122122121111111111111111111111", "positions_angstrom": [[9.253, 3.406, 14.626], [6.424, 9.509, 10.444], [1.246, 8.595, 11.467], [6.634, 8.382, 7.458], [4.684, 1.717, 16.173], [3.826, 2.789, 8.773], [8.616, 7.198, 12.73], [9.465, 2.589, 8.226], [0.504, 2.255, 7.762], [1.422, 7.803, 10.085], [2.157, 6.057, 8.436], [0.215, 10.23, 7.719], [4.755, 9.736, 10.469], [9.564, 5.928, 6.038], [1.502, 2.105, 13.491], [0.152, 10.073, 6.084], [3.805, 4.938, 13.187], [6.362, 3.222, 11.208], [8.408, 1.641, 5.789], [4.251, 2.934, 7.233], [5.741, 6.997, 7.46], [3.766, 7.367, 12.01], [5.97, 5.375, 7.381], [7.142, 5.053, 6.317], [7.526, 5.582, 10.99], [5.689, 0.572, 6.051], [8.088, 7.968, 6.915], [10.138, 7.206, 8.349], [0.261, 3.842, 10.711], [4.445, 0.026, 13.079], [6.338, 4.587, 10.432], [8.391, 1.663, 7.424], [2.826, 2.324, 10.016], [6.766, 9.087, 8.9], [2.854, 0.858, 6.097], [1.548, 0.157, 5.425], [4.211, 0.313, 5.381], [1.652, 1.144, 9.838], [0.845, 6.484, 9.18], [6.016, 6.371, 13.0], [4.897, 5.381, 10.77], [9.879, 8.769, 14.308], [1.877, 3.532, 10.513], [4.683, 4.481, 6.934], [9.9, 8.156, 12.838], [2.887, 5.341, 14.52], [2.846, 6.862, 14.937], [9.683, 2.766, 9.871], [3.076, 2.492, 6.172], [8.332, 2.084, 15.258], [0.128, 5.362, 10.152], [6.43, 4.784, 8.817], [10.203, 9.251, 11.64], [9.149, 4.119, 7.829], [7.251, 6.816, 11.973], [2.651, 0.53, 7.707], [0.903, 7.493, 12.669], [9.586, 7.378, 6.815], [9.504, 0.503, 5.39], [8.792, 3.213, 5.39], [6.974, 1.133, 5.2], [3.695, 1.602, 11.195], [6.045, 9.573, 6.545], [3.827, 10.488, 11.615], [5.433, 1.809, 7.088], [8.686, 4.574, 6.335], [0.301, 9.993, 16.296], [9.571, 10.056, 15.288], [4.553, 6.028, 12.227], [1.196, 0.878, 8.341], [7.245, 0.169, 11.05], [10.424, 8.464, 5.918], [8.332, 2.63, 21.1], [5.056, 9.467, 16.334], [1.37, 2.585, 21.172], [8.59, 6.545, 19.573], [10.114, 1.322, 22.984], [2.992, 3.69, 20.626], [6.461, 0.517, 18.116], [10.003, 2.564, 19.117], [8.259, 1.68, 19.102], [10.186, 3.891, 20.644], [9.981, 9.408, 20.509], [6.323, 9.535, 20.801], [6.614, 5.1, 24.373], [1.422, 5.07, 20.935], [4.866, 9.052, 24.737], [4.883, 3.104, 21.125], [4.866, 7.684, 23.267], [4.66, 0.019, 20.702], [3.11, 3.85, 22.787], [6.614, 6.568, 22.978], [10.118, 3.85, 22.79], [10.114, 5.099, 24.376], [3.112, 1.321, 22.982], [7.843, 9.138, 17.678], [4.861, 3.803, 24.738], [1.367, 9.049, 24.739], [4.911, 7.915, 21.15], [10.113, 6.569, 22.983], [8.045, 0.088, 20.591], [1.366, 3.802, 24.75], [1.363, 0.992, 24.8], [8.364, 0.996, 24.798], [1.256, 10.347, 20.178], [8.36, 6.247, 24.797], [6.621, 3.848, 22.79], [4.865, 0.994, 24.792], [3.579, 5.482, 19.687], [4.865, 2.434, 23.266], [6.622, 9.098, 22.784], [3.338, 4.792, 17.549], [1.364, 7.684, 23.264], [1.363, 6.246, 24.797], [8.365, 7.686, 23.265], [1.461, 6.568, 19.624], [6.848, 3.032, 18.993], [3.074, 8.067, 19.152], [3.56, 0.291, 18.229], [1.452, 7.934, 21.218], [10.114, 10.346, 24.37], [2.964, 9.379, 20.663], [10.361, 7.888, 19.264], [8.514, 5.094, 21.0], [3.116, 6.57, 22.982], [6.616, 10.349, 24.369], [10.116, 9.098, 22.783], [9.244, 10.204, 18.575], [6.735, 4.018, 20.666], [8.396, 7.971, 21.035], [1.363, 2.437, 23.273], [8.366, 2.438, 23.271], [3.113, 10.345, 24.369], [8.369, 3.804, 24.748], [8.07, 9.67, 15.812], [6.549, 5.841, 19.692], [3.113, 5.098, 24.374], [6.618, 1.32, 22.979], [6.313, 8.577, 18.964], [4.866, 6.246, 24.8], [8.368, 9.052, 24.74], [4.933, 6.97, 19.19], [3.113, 9.097, 22.782], [1.298, 4.892, 14.131], [8.278, 1.965, 12.015], [0.934, 2.902, 15.879], [8.452, 1.93, 16.829], [0.536, 3.258, 14.258], [9.361, 0.961, 14.471], [1.806, 5.975, 17.65], [4.783, 6.133, 17.415], [8.4, 7.298, 17.629], [6.611, 8.078, 11.226], [7.016, 2.169, 14.375], [10.287, 3.591, 12.218], [2.869, 3.162, 18.65], [0.655, 7.525, 16.284], [2.382, 9.715, 11.625], [10.196, 5.395, 19.19], [3.371, 4.235, 15.583], [4.855, 2.472, 13.5], [4.938, 0.425, 17.239], [3.815, 7.376, 9.456], [4.587, 8.386, 14.156], [1.101, 1.217, 18.006]]}, "structure_after_r2SCAN": {"cell_angstrom": [10.5, 10.5, 30.0], "elements": "O Si Si Si O O O Si O O O O O O O Si O O Si Si O O Si O O Si O O Si O Si O Si O Si O O O Si O O O O O Si Si O O O Si O O O O Si O O Si O O O O O Si O Si O Si Si Si O O O O O Hf O Hf O O Hf Hf Hf Hf Hf O O O Hf O O O O Hf O Hf O O O O O O O O O O O O O Hf O Hf Hf O Hf Hf O O O O Hf Hf O O O Hf O O Hf O Hf Hf Hf O O O Hf O O O O Hf O O Sr O O Tc O O O O O O O O Sr O O O Sr Tc Sr Sr Sr", "tags": "111010100110101011000100100011101000011111101111011010101000010100111010111121111111212121222221221212221222122122211111211122211122221122122121111111111111111111111", "positions_angstrom": [[9.386, 3.813, 14.648], [6.475, 9.768, 10.366], [1.268, 8.756, 11.462], [6.634, 8.382, 7.458], [4.835, 2.148, 16.031], [3.826, 2.789, 8.773], [8.709, 7.392, 12.781], [9.465, 2.589, 8.226], [0.504, 2.255, 7.762], [1.401, 7.91, 10.102], [2.198, 6.172, 8.476], [0.215, 10.23, 7.719], [4.8, 9.892, 10.436], [9.564, 5.928, 6.038], [1.514, 2.156, 13.336], [0.152, 10.073, 6.084], [3.947, 5.149, 13.22], [6.522, 3.586, 11.355], [8.408, 1.641, 5.789], [4.251, 2.934, 7.233], [5.741, 6.997, 7.46], [3.833, 7.574, 12.012], [5.97, 5.375, 7.381], [7.142, 5.053, 6.317], [7.515, 6.038, 10.818], [5.689, 0.572, 6.051], [8.088, 7.968, 6.915], [10.138, 7.206, 8.349], [0.268, 3.902, 10.681], [4.541, 0.163, 13.064], [6.412, 4.864, 10.446], [8.391, 1.663, 7.424], [2.819, 2.365, 10.012], [6.766, 9.087, 8.9], [2.854, 0.858, 6.097], [1.548, 0.157, 5.425], [4.211, 0.313, 5.381], [1.664, 1.167, 9.831], [0.868, 6.564, 9.207], [6.111, 6.618, 12.956], [4.946, 5.607, 10.759], [9.906, 9.171, 14.27], [1.871, 3.578, 10.476], [4.683, 4.481, 6.934], [9.949, 8.415, 12.874], [2.917, 5.535, 14.488], [2.797, 7.056, 14.86], [9.705, 2.81, 9.86], [3.076, 2.492, 6.172], [8.465, 2.51, 15.241], [0.15, 5.431, 10.156], [6.43, 4.784, 8.817], [10.24, 9.444, 11.608], [9.149, 4.119, 7.829], [7.333, 7.152, 11.972], [2.651, 0.53, 7.707], [0.934, 7.725, 12.712], [9.586, 7.378, 6.815], [9.504, 0.503, 5.39], [8.792, 3.213, 5.39], [6.974, 1.133, 5.2], [3.72, 1.715, 11.198], [6.045, 9.573, 6.545], [3.888, 10.608, 11.621], [5.433, 1.809, 7.088], [8.686, 4.574, 6.335], [0.479, 10.369, 16.249], [9.745, 10.478, 15.264], [4.643, 6.25, 12.237], [1.196, 0.878, 8.341], [7.239, 0.583, 10.65], [10.424, 8.464, 5.918], [8.442, 3.144, 21.083], [5.258, 9.912, 16.257], [1.472, 3.106, 21.155], [8.667, 7.044, 19.579], [10.214, 1.843, 22.981], [3.104, 4.197, 20.624], [6.544, 1.052, 18.057], [10.118, 3.081, 19.097], [8.386, 2.193, 19.115], [10.295, 4.406, 20.64], [10.134, 9.88, 20.509], [6.426, 10.05, 20.802], [6.714, 5.622, 24.369], [1.533, 5.586, 20.937], [4.966, 9.574, 24.734], [4.993, 3.614, 21.112], [4.966, 8.206, 23.263], [4.766, 0.536, 20.651], [3.21, 4.372, 22.783], [6.714, 7.09, 22.975], [10.218, 4.371, 22.786], [10.214, 5.62, 24.372], [3.212, 1.842, 22.978], [7.954, 9.689, 17.682], [4.961, 4.325, 24.734], [1.467, 9.571, 24.735], [5.009, 8.44, 21.128], [10.213, 7.09, 22.979], [8.133, 0.59, 20.554], [1.466, 4.324, 24.746], [1.463, 1.513, 24.796], [8.464, 1.517, 24.795], [1.388, 10.846, 20.176], [8.46, 6.769, 24.793], [6.721, 4.369, 22.786], [4.965, 1.515, 24.788], [3.709, 5.985, 19.672], [4.965, 2.956, 23.262], [6.722, 9.619, 22.78], [3.442, 5.309, 17.557], [1.463, 8.205, 23.26], [1.463, 6.767, 24.793], [8.465, 8.208, 23.261], [1.585, 7.078, 19.643], [6.977, 3.545, 18.971], [3.184, 8.573, 19.16], [3.679, 0.758, 18.093], [1.516, 8.465, 21.206], [10.214, 10.868, 24.366], [3.093, 9.88, 20.682], [10.493, 8.393, 19.213], [8.609, 5.614, 20.994], [3.216, 7.091, 22.979], [6.716, 10.871, 24.365], [10.216, 9.62, 22.779], [9.388, 10.711, 18.557], [6.836, 4.519, 20.656], [8.512, 8.485, 21.008], [1.463, 2.958, 23.27], [8.466, 2.96, 23.268], [3.213, 10.867, 24.365], [8.469, 4.325, 24.744], [8.234, 10.202, 15.805], [6.643, 6.343, 19.662], [3.213, 5.62, 24.37], [6.718, 1.842, 22.975], [6.419, 9.1, 18.942], [4.966, 6.768, 24.796], [8.468, 9.574, 24.736], [5.037, 7.498, 19.161], [3.213, 9.619, 22.778], [1.441, 4.929, 13.947], [8.332, 2.088, 12.007], [1.127, 3.02, 15.737], [8.56, 2.376, 16.809], [0.615, 3.338, 14.148], [9.599, 1.422, 14.46], [1.905, 6.462, 17.668], [4.856, 6.699, 17.36], [8.527, 7.853, 17.601], [6.817, 8.568, 11.429], [7.178, 2.43, 14.311], [10.279, 3.679, 12.187], [2.973, 3.663, 18.646], [0.408, 7.865, 16.545], [2.44, 9.841, 11.592], [10.292, 5.917, 19.184], [3.386, 4.544, 15.656], [5.01, 2.686, 13.429], [5.071, 0.881, 17.13], [3.815, 7.555, 9.476], [4.536, 8.576, 14.307], [1.242, 1.692, 18.052]]}, "run_times": ["melt and quench of 2 cells with the learned potential PET-MAD, 64 runs (165 atoms): 2,570 to 5,866 s each on 4 vCPUs (AMD EPYC, Intel Xeon).", "r²SCAN relaxation, 127 runs (165 atoms): 171 to 1,228 s each on 16 vCPUs (AMD EPYC, Intel Xeon).", "HSE06 single point, 4 runs (165 atoms): 699 to 2,235 s each on 16 vCPUs (AMD EPYC, Intel Xeon)."]}